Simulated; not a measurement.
{"formula": "Cu2Au8Sn", "space_group": "C2/m", "property": "optical response and colour of a metal", "method": {"name": "r²SCAN", "program": "dft", "known_error": "In our tests on 21 metals, its reflectance near 633 nm missed the measured one by 4 percentage points in the median, but by 19 to 28 in copper, TiN and AuAl₂, and in an earlier test by 38 in VN."}, "notes": ["The spectrum is that of independent particles, without local fields or spin–orbit coupling. The free electrons' damping isn't calculated, but taken as 0.1 eV. The transitions between bands are smeared by 0.1 eV, and their lifetimes, which would smooth peaks and dips, are left out.", "A reflectance is a flat surface's at normal incidence, and the colour is that of its mirror reflection in daylight. They and ε are means over polarisations. The film is free-standing and has that mean ε, and the sunlight is AM1.5G. The sphere is far smaller than the wavelength, and a value for a range is a mean over photon energy.", "r²SCAN puts the filled d bands of Au too high, so any transitions from them begin too low, in a true metal by some tenths of an eV.", "The lowest plasmon is taken as the first energy at which ε₁ rises through zero with an ε₂ under 2, or under 5 if that zero is sharp."], "structure": {"cell": {"a": 14.449, "b": 4.113, "c": 6.636, "beta": 108.09}, "sites": [["Cu", "4i", 0.2791, 0, 0.351], ["Au", "4i", 0.1063, 0, 0.4679], ["Au", "4i", 0.1811, 0, 0.9243], ["Au", "4i", 0.3454, 0, 0.7763], ["Au", "4i", 0.455, 0, 0.2785], ["Sn", "2a", 0, 0, 0]], "relaxed_in": "r²SCAN", "starting_structure": "a calculated one from the Alexandria database"}, "values": {"unscreened_plasma_energy_of_free_electrons_eV": 6.38, "least_unscreened_plasma_energy_over_polarisations_eV": 6.21, "polarisation_of_plasmon_and_onset": "none, as they are those of the mean ε", "lowest_plasmon_eV": null, "interband_onset_eV": null, "reflectance_percent": {"450 nm": 57, "550 nm": 63, "633 nm": 75, "650 nm": 76}, "permittivity_at_633_nm": {"ε1": -13, "ε2": 9.8}, "interband_ε2": {"0.5 eV": 123, "0.75 eV": 72, "1 eV": 35, "1.25 eV": 23, "1.5 eV": 15, "2 eV": 9.2, "3 eV": 8.6, "5 eV": 5.3}, "plasmonic_quality_−ε1/ε2_at_633_nm": 1.3, "colour_CIELAB": {"L*": 84, "a*": 5, "b*": 7, "C*": 9}, "sunlight_absorbed_by_an_opaque_piece_percent": 25, "daylight_through_a_10_nm_film_percent": 35, "width_of_hyperbolic_range_eV": 0.0, "absorption_of_a_small_sphere_in_water_um2_per_um3": {"400 to 700 nm": 23, "700 to 1350 nm": 2.4}, "mean_interband_ε2_from_800_to_2500_nm": 47}, "ground_state": {"method": "r²SCAN", "program": "dft", "energy_above_hull_meV_per_atom": 38, "magnetic_order": "none"}, "notes_on_the_results": {"notes": ["The free electrons' plasma energy is 6.38 eV (6.5 along a, 6.4 along b and 6.2 perpendicular to the ab plane). The mean ε₁ first rises through zero at 6.09 eV, but with an ε₂ of 4.8 that is too damped to count as a plasmon. With such a loss a zero counts only if its width is under a fifth of its energy, and this one's width is more than that energy. The mean ε has no plasmon up to 22 eV.", "The mean ε₂ of the transitions between bands is already over 1 at 0.3 eV, the lowest energy that is looked at, so no onset is given.", "At 633 nm, depending on the polarisation, the reflectance runs from 72 to 77%, a contrast of 4 points by the unrounded values.", "The absorption of a small sphere of it in water has no strong, clear peak between 0.5 and 5 eV, but rises to 78 μm² per μm³ by 5 eV. The sphere's plasmon needs ε₁ near −3.5 and a small ε₂.", "From 5.64 eV to 6.54 eV, ε₁ is negative for one polarisation and positive for another. But to count as hyperbolic it has to be larger in size than ε₂ in both, and no such range is 0.05 eV wide. Within that stretch it comes nearest at 6.32 eV, where ε is −0.12 + 4.9i at 17° from a and 0.09 + 4.9i along b."]}, "run_times": {"this_property": ["r²SCAN single point with independent-particle optics (11 atoms, 360 k-points, 180-point k-mesh for the optics, 160 bands, k·p interpolation between the k-points): 89 s on 16 vCPUs (Intel Xeon)."]}}